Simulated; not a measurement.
{"formula": "SrGa4O7", "space_group": "C2/c", "property": "effective masses", "method": {"name": "r²SCAN without spin–orbit coupling or phonons, as the bare bands' conductivity masses, averaged over each edge's carriers at 300 K", "program": "The DFT code and BoltzTraP2 26.3.1", "known_error": "In our tests against HSE06 with spin–orbit coupling, r²SCAN's mean masses were 8% off for the electrons of 12 semiconductors and 13% off for the holes of nine, which were mostly too light."}, "notes": ["A carrier's mass is the harmonic mean over directions.", "The distance to the next band is the least at one k-point, among the states within 0.1 eV of the edge.", "Values are capped at 50 mₑ. A heavier mass is only rough, and the interpolation's noise can make it far too light.", "The remaining notes are on the crystal's structure and ground state.", "The gap in r²SCAN is typically 20 to 30% too narrow, by our tests."], "values": {"electron_mass_mₑ": 0.38, "electron_masses_by_direction_mₑ": {"at 30° from the normal to the bc plane": 0.36, "along b": 0.38, "at 30° from c": 0.39}, "electron_density_of_states_mass_mₑ": 0.37, "effective_density_of_conduction_states_at_300_K_per_cm3": 5.7e+18, "conduction_bottom_at": "Γ", "distance_to_the_next_conduction_band_eV": 2.64, "hole_mass_mₑ": 2.9, "hole_masses_by_direction_mₑ": {"along c": 0.97, "normal to the bc plane": "over 50", "along b": "over 50"}, "hole_density_of_states_mass_mₑ": 6.9, "effective_density_of_valence_states_at_300_K_per_cm3": 4.5e+20, "valence_top_at": "Γ", "distance_to_the_next_valence_band_eV": 0.44}, "structure": {"cell": {"a": 13.488, "b": 9.214, "c": 5.712, "beta": 105.81}, "sites": [["Sr", "4e", 0, 0.1869, 0.25], ["Ga", "8f", 0.1195, 0.4396, 0.7595], ["Ga", "8f", 0.1684, 0.0881, 0.7971], ["O", "4e", 0, 0.4651, 0.25], ["O", "8f", 0.1163, 0.0456, 0.053], ["O", "8f", 0.1205, 0.2576, 0.6466], ["O", "8f", 0.1887, 0.4375, 0.0946]], "relaxed_in": "r²SCAN", "starting_structure": "a measured one from the Crystallography Open Database"}, "ground_state": {"method": "r²SCAN", "program": "dft", "energy_above_hull_meV_per_atom": 4, "magnetic_order": "none"}, "notes_on_the_results": {"notes": ["Holes, whose edge lies at Γ: 0.97 mₑ along c, 77 normal to the bc plane and 150 along b, with a harmonic mean of 2.87. Their density-of-states mass, with all bands and valleys, is 6.86 mₑ. At the edge's own wavevector, the next band lies 0.50 eV lower. Among the states within 0.1 eV of the edge, that vertical distance falls to about 0.44 eV."]}, "run_times": {"this_property": ["r²SCAN single point with band energies, 6 runs (24 atoms, 32 k-points): from 13 s (bands at 62 k-points) to 64 s (bands at 320 k-points) on 16 vCPUs, summing to 2.9 min.", "BoltzTraP2, band interpolation and Boltzmann transport (24 atoms, 2 bands, 510 irreducible k-points): 17 s on 4 vCPUs (AMD EPYC).", "Together these used 47 vCPU-minutes."]}}